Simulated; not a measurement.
{"formula": "Gd4Hf3O12", "space_group": "P-1", "property": "band gap and magnetic moments under pressure", "method": {"name": "r²SCAN, from cells of slightly less and more volume with the shape and atoms relaxed, at 0 K", "program": "dft", "known_error": "In our tests of r²SCAN on nine mostly stiff crystals without moments, the gap's dE/d ln V was on average 1.0 eV from the measured one and its dE/dP 7 meV per GPa, though a soft crystal's error per GPa can be many times that, and those tests say nothing of a magnet's slopes."}, "notes": ["The slopes leave out spin–orbit coupling, which can change them.", "The remaining notes are on the crystal's structure and ground state.", "The gap in r²SCAN is typically 20 to 30% too narrow, by our tests.", "r²SCAN can choose the wrong magnetic order, or give one to a crystal that really has none."], "caution": "Some of these results are doubtful; see the notes after them.", "structure": {"cell": {"a": 6.347, "b": 6.406, "c": 6.63, "alpha": 99.9, "beta": 97.92, "gamma": 99.96}, "sites": [["Gd", "2i", 0.3003, 0.1344, 0.6093], ["Gd", "2i", 0.384, 0.6996, 0.8677], ["Hf", "1a", 0, 0, 0], ["Hf", "2i", 0.1527, 0.6004, 0.334], ["O", "2i", 0.0114, 0.6813, 0.8724], ["O", "2i", 0.0797, 0.9045, 0.2949], ["O", "2i", 0.1668, 0.4303, 0.5738], ["O", "2i", 0.3116, 0.0638, 0.9412], ["O", "2i", 0.4056, 0.8079, 0.5623], ["O", "2i", 0.4117, 0.584, 0.1824]], "relaxed_in": "r²SCAN", "starting_structure": "a guess, made by putting other elements into another crystal's structure, and relaxing or resizing it with learned potentials"}, "values": {"gap_slope_with_pressure_meV_per_GPa": null, "gap_slope_with_log_volume_eV": null, "least_direct_gap_slope_with_log_volume_eV": null, "log_moment_slope_with_log_volume": 0.02, "hydrostatic_bulk_modulus_GPa": 170}, "ground_state": {"method": "r²SCAN", "program": "dft", "energy_above_hull_meV_per_atom": 0, "band_gap_eV": 4.77, "band_gap_with_spin_orbit_eV": 4.74, "magnetic_order": "antiferromagnetic", "kind_of_order_is_decided_in_this_method": false}, "notes_on_the_results": {"notes": ["With 2% less and more volume (steps of 0.02 in ln V), and the shape and atoms relaxed, in the same magnetic order, the pressure changes by +3.53 and −3.26 GPa, which is a bulk modulus of 170 GPa. Each 1% of volume changes a by 0.28%, b by 0.29% and c by 0.42%, and the angles too.", "The r²SCAN gap changes by +10 meV when squeezed and by −38 meV when stretched. Those make no single slope. The squeezed side alone gives a dE/d ln V of −0.48 eV and the stretched side −1.92, and neither counts as a result.", "The least direct gap changes by +48 meV when squeezed and by −57 meV when stretched. Those make no single slope. The squeezed side alone gives a dE/d ln V of −2.41 eV and the stretched side −2.87, and neither counts as a result.", "The integral of the spin density's size, which is 1.48 μB per atom, changes by −0.04% when squeezed and by +0.04% when stretched, so d ln m/d ln V is 0.02.", "The remaining notes are on the crystal's structure and ground state.", "Learned potentials relaxed some other structures of this formula and put them higher, and DFT didn't calculate them, so one may still be lower.", "The magnetic order is undecided, since the lowest states are too close to rank with confidence."]}, "run_times": {"this_property": ["r²SCAN relaxation in a fixed cell, 9 runs (38 atoms, 96 k-points, spin-polarised): from 1.8 min (3 steps) to 2.9 min (5 steps) on 16 vCPUs (AMD EPYC), summing to 22 min.", "r²SCAN single point with band energies, 3 runs (38 atoms, 96 k-points, spin-polarised): from 1.7 min to 2.1 min (both of those: bands at 60 k-points) on 16 vCPUs (AMD EPYC), summing to 5.5 min.", "Together these used 7.2 vCPU-hours."]}}